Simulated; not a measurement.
{"formula": "PdPtF5", "space_group": "C2/c", "property": "band gap", "method": {"name": "HSE06, without phonons or spin–orbit coupling", "program": "dft", "known_error": "In our tests HSE06 left no gap in two magnets that are measured to have one of about 1 eV or more."}, "notes": ["The calculation keeps the crystal's symmetry, so it could miss a gap that needs orbitals or charges to order, or atoms to pair.", "Spin–orbit coupling, which is left out, can open a gap in a partly filled 4d or 5d shell.", "The remaining notes are on the crystal's structure and ground state.", "A non-collinear magnetic order, of which none was calculated, may be lower.", "Without a U, r²SCAN can turn an insulating oxide or halide with moments into a metal.", "r²SCAN can give a metal moments that are too large, or that the real one lacks, and can choose the wrong order."], "structure": {"cell": {"a": 7.783, "b": 11.347, "c": 5.342, "beta": 109.68}, "sites": [["Pd", "4c", 0.25, 0.25, 0], ["Pt", "4e", 0, 0.0238, 0.25], ["F", "4e", 0, 0.7034, 0.25], ["F", "8f", 0.1803, 0.1486, 0.3019], ["F", "8f", 0.2052, 0.0871, 0.8084]], "relaxed_in": "r²SCAN", "starting_structure": "a calculated one from the Alexandria database"}, "values": {"band_gap_eV": 0.0}, "ground_state": {"method": "r²SCAN", "program": "dft", "energy_above_hull_meV_per_atom": 107, "band_gap_eV": 0.0, "band_gap_with_spin_orbit_eV": 0.0, "magnetic_order": "antiferromagnetic"}, "run_times": {"this_property": ["HSE06 single point with band energies, 2 runs (28 atoms, 40 k-points, bands at 10 k-points, spin-polarised): 12 to 13 min each on 32 vCPUs (AMD EPYC).", "PBEsol+U single point, 2 runs (28 atoms, 6 k-points, spin-polarised): 14 to 15 s each on 4 vCPUs (AMD EPYC).", "PBEsol+U search for the lowest filling of the orbitals (28 atoms, 6 k-points, spin-polarised, light settings): 96 s on 4 vCPUs (AMD EPYC).", "Together these used 13 vCPU-hours."]}}